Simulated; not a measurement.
{"formula": "Ba2TiSi2O8", "space_group": "P4bm", "property": "doping limits", "method": {"name": "r²SCAN supercells of the charged native defects, at one k-point, corrected for their size, and set against HSE06's band edges", "program": "VASP 6.6.1, with our DFT code for the band edges and the permittivity, and pydefect 0.10.1 for the correction", "known_error": "Where two crystals' limits differed by 0.75 eV or more, the one with the lower value had reached the higher measured carrier density in 26 of 26 p-type pairs, mostly against three oxides, and 36 of 47 n-type ones, and in wide gaps the limits can be too hopeful by 0.7 eV or more."}, "notes": ["A limit is the Fermi level at which the first of these native defects costs nothing, and says nothing of whether a dopant dissolves or is shallow.", "Aligned by the mean electrostatic potential, HSE06's valence-band top lies 0.80 eV below r²SCAN's, and its conduction-band bottom 0.70 eV above r²SCAN's, whose gap is 4.36 eV with the supercell's settings. HSE06 can make a gap this wide too narrow, and both limits too hopeful. In our tests the limits were up to 0.7 eV too hopeful in main-group oxides and nitrides, and the gaps fell shortest in salts, while those of titanates and a tantalate were about right. The chemical potentials are bounded by the crystal's competing phases, calculated in our DFT code with r²SCAN at 0 K, and by O₂ at 1000 K and 1 bar, with free energies from CODATA and the NIST-JANAF tables. Any lower form of its own formula is ignored.", "The remaining notes are on the crystal's structure and ground state.", "In a wide-gap oxide of Ti, V, Nb, Ta, Mo or W, the gap in r²SCAN is typically 0 to 15% below the measured edge of absorption, by our tests."], "structure": {"cell": {"a": 8.552, "c": 5.214}, "sites": [["Ba", "4c", 0.1731, 0.6731, 0], ["Ti", "2a", 0, 0, 0.4596], ["Si", "4c", 0.3719, 0.8719, 0.4831], ["O", "2a", 0, 0, 0.7833], ["O", "2b", 0.5, 0, 0.3673], ["O", "4c", 0.3736, 0.8736, 0.7884], ["O", "8d", 0.0772, 0.2073, 0.3518]], "relaxed_in": "r²SCAN", "starting_structure": "a measured one from the Crystallography Open Database"}, "values": {"host_band_gap_eV": 5.85, "p_type_limit_above_valence_band_eV": 2.02, "n_type_limit_below_conduction_band_eV": null, "growth_for_these_limits": "the best for each doping", "are_only_lower_bounds": true}, "ground_state": {"method": "r²SCAN", "program": "our DFT code", "energy_above_hull_meV_per_atom": 0, "magnetic_order": "none"}, "notes_on_the_results": {"notes": ["The limits are from vacancies of Ba, Ti, Si and O; the vacancy of a whole Si₂O₇ ion; interstitial Ba, Ti, Si and O; the antisites O on Ba, O on Ti, O on Si, Ba on O, Ti on O, Ti on Ba and Si on O. Of the sites of O, only three were calculated. Net charges are in brackets, with any spin. With its electrons paired, each is taken at its usual charges, or, if it has none, at growing charges of both signs, up to one that is too great for it, and beyond 4 only as far as its ions' full charges lead. Unpaired electrons are tried where one of those states has a level for them. A listed state needn't be the defect's stable one anywhere in the gap, and at a high charge may include carriers that the host traps beside it. No molecular ion was calculated as an interstitial. The supercell has 52 atoms, and its images lie 10.0 Å apart. There, at one mean-value k-point, away from Γ, VASP relaxed 135 defect structures with PBEsol, and then, with r²SCAN, each defect's best at each charge that it held. A relaxation stops, often at its first step in the second functional, once it is predicted to gain under 4 meV more in the first or 8 meV in the second, and that gain is counted. One that runs out of steps may have up to 50 meV left. The size correction (after Kumagai and Oba) uses a static permittivity of 8.1 to 16.4 by axis.", "p-type limit: 2.02 eV, counted from the valence-band top into the gap. With the Fermi level there, the O vacancy (2+) costs nothing. This is in the growth that favours p-type doping most, with chemical potentials, counted from the elements at 0 K, of −5.99 eV for Ba, −8.16 eV for Ti, −6.92 eV for Si and −1.10 eV for O, in equilibrium with O₂ gas at 1000 K and 1 bar, solid BaSiO₃ from the Materials Project and solid BaTiSi₃O₉ from the Materials Project.", "In that growth, with the Fermi level at the valence-band top, the formation energies, in the order in which the donors would pin it, are −4.05 eV for the O vacancy (2+), −6.31 eV for Ba on O (4+), −5.63 eV for Ba on O (5+, spin 1/2), −2.85 eV for Ba on O (3+, spin 1/2), −5.41 eV for the Si₂O₇ vacancy (6+), −0.94 eV for interstitial Ba (2+), −2.18 eV for Si on O (6+), −1.17 eV for Si on O (4+), −0.93 eV for Si on O (5+, spin 1/2), −0.93 eV for Ti on O (5+, spin 1/2), −0.08 eV for the O vacancy (+, spin 1/2), 0.24 eV for Ti on O (4+), 0.73 eV for interstitial Ti (4+), 0.53 eV for Ti on Ba (2+), 0.93 eV for interstitial Ti (3+, spin 1/2), 1.53 eV for interstitial Si (4+), 1.45 eV for Si on O (3+, spin 1/2), 2.44 eV for interstitial Si (3+, spin 1/2), 1.66 eV for Ba on O (2+), 3.01 eV for Ti on O (3+, spin 1/2), 4.19 eV for O on Si (2+), 4.77 eV for Si on O (2+), 2.63 eV for Ti on Ba (+, spin 1/2), 6.46 eV for Ti on O (2+), 3.32 eV for interstitial Ba (+, spin 1/2), 5.33 eV for O on Si (+, spin 1/2), 6.13 eV for O on Ba (+, spin 1/2) and 6.60 eV for O on Ti (+, spin 1/2). Where a defect costs more at a greater charge, by these energies it never takes that charge with the Fermi level in the gap. For a lower form of interstitial Ti (4+), a lower form of interstitial Si (4+), a lower form of Ti on O (4+), Ti on O (6+), a lower form of Ti on Ba (2+), a lower form of Si on O (4+), a lower form of Si on O (6+) and a lower form of Si on O (5+, spin 1/2) there is only a rough estimate from PBEsol, by which each would pin the Fermi level later. Around the O vacancy (2+), one Ti atom nearby moves 1.3 Å away from the site, and then has 5 O at 1.90 Å.", "n-type limit: not settled, since the whole cell rearranged around the Ti vacancy (4−) and O on Ba (4−), which might pin first. The structures that did settle put it at 0.06 eV or more, counted from the conduction-band bottom into the gap. With the Fermi level at that value, the Ba vacancy (2−) costs nothing. This is with chemical potentials, counted from the elements at 0 K, of −2.11 eV for Ba, −1.21 eV for Ti, −0.39 eV for Si and −4.57 eV for O, in equilibrium with solid BaSiO₃ from the Materials Project, solid BaTiO₃ from the Materials Project and solid Ti₅Si₃O (structure by analogy). The limit depends on how stable solid Ti₅Si₃O really is, for which only a predicted structure was used.", "In that growth, with the Fermi level at the conduction-band bottom, the formation energies, in the order in which the acceptors would pin it, are −0.11 eV for the Ba vacancy (2−), −0.03 eV for interstitial O (2−), 1.02 eV for Si on O (2−), 3.52 eV for O on Ba (3−, spin 1/2), 2.01 eV for Si on O (−, spin 1/2), 5.90 eV for O on Ba (2−), 6.24 eV for Ti on O (2−), 3.18 eV for interstitial O (−, spin 1/2), 9.73 eV for O on Si (2−), 5.71 eV for Ti on O (−, spin 3/2), 9.36 eV for O on Ba (−, spin 1/2) and 12.90 eV for O on Si (−, spin 1/2). Where a defect costs more at a greater charge, by these energies it never takes that charge with the Fermi level in the gap. For the Si vacancy (4−), O on Ti (2−), O on Ti (4−), O on Ti (6−), O on Si (4−), O on Si (6−), O on Si (3−), Ti on O (4−) and Si on O (4−) there is only a rough estimate from PBEsol, by which each would pin the Fermi level later. Around the Ba vacancy (2−), its 8 nearest O (at first 2.66 to 3.00 Å away) move by up to 0.2 Å outwards.", "Interstitial Si (5+), O on Ba (2+), O on Ti (2+), O on Si (4+), O on Si (3+), Ti on Ba (3+) and the Ba vacancy (−) are left out, since each doesn't hold that charge here, and takes electrons from the valence band or from distant atoms. Si on O (+), the Ba vacancy (3−), interstitial O (3−), Ba on O (2−) and Ba on O (−) are left out, since each doesn't hold that charge here, and gives electrons to the conduction band or to distant atoms. Whether a defect holds a charge was tested only in PBEsol or r²SCAN, so a state that is left out might be held with the Fermi level between r²SCAN's band edge and HSE06's. Ti on Si wasn't calculated, being neutral at the ions' usual charges. But such an added ion may take another charge, so a limit may be too hopeful. A hole or an electron in a wide orbital that is made of a band's own states is taken to move with that band's edge from r²SCAN to HSE06. The formation energies above include that change, which is 0.80 eV for O on Ba (+, spin 1/2) and 0.80 eV for Ba on O (5+, spin 1/2)."]}, "run_times": {"this_property": ["Our DFT code, r²SCAN single point (26 atoms, 24 k-points): 9 s on 4 vCPUs (Intel Xeon 6975P-C).", "Our DFT code, HSE06 single point with band energies (26 atoms, 16 k-points, bands at 5 k-points): 2.0 min on 16 vCPUs (AMD EPYC).", "Our DFT code, r²SCAN single point with band energies (26 atoms, 54 k-points, bands at 4 k-points): 25 s on 4 vCPUs (Intel Xeon 6975P-C).", "Our DFT code, r²SCAN DFPT Γ-point phonons, permittivity and Born charges with their ground state (26 atoms, 24 k-points, further k-points of its own for the field's response): 98 s on 16 vCPUs (AMD EPYC).", "pydefect, finite-size charge corrections, 176 runs: 2 to 4 s each on 4 vCPUs, summing to 6.3 min.", "Its runs, timed or not, include those on the perfect crystal, and any on an element, but not those behind its hull of competing phases."]}}